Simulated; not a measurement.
{"formula": "PbGdCuSe3", "space_group": "Cmcm", "property": "altermagnetism and spin splitting", "method": {"name": "r²SCAN+rVV10", "program": "dft", "known_error": "Its classing of a given order agreed with a second analysis for all 137 antiferromagnets in our tests, and r²SCAN overstated the largest splitting by 40% in the one metal that we set against photoemission (Yang et al., arXiv:2405.12575)."}, "notes": ["These values belong to the calculated collinear order, which may well not be the real one, and another order would have others.", "The remaining notes are on the crystal's structure and ground state.", "The gap in r²SCAN+rVV10 is typically 20 to 30% too narrow, by our tests.", "With spin–orbit coupling a gap in r²SCAN+rVV10 is usually too narrow, so it needn't be nearer the real one than the gap without.", "r²SCAN+rVV10 can choose the wrong magnetic order, or give one to a crystal that really has none."], "caution": "Some of these results are doubtful; see the notes after them.", "values": {"is_altermagnet": true, "largest_spin_moment_within_a_sphere_μB": 6.98, "wave_type": "d", "mean_splitting_in_the_top_1_eV_of_filled_states_eV": 0.01, "mean_splitting_in_the_bottom_1_eV_of_empty_states_eV": 0.015, "largest_splitting_in_those_filled_states_eV": 0.065, "is_clearly_below_other_sorts_of_order": false, "best_other_order_less_best_altermagnet_meV_per_magnetic_atom": 0.0}, "structure": {"cell": {"a": 4.053, "b": 13.448, "c": 10.639}, "sites": [["Pb", "4c", 0, 0.2428, 0.25], ["Gd", "4a", 0, 0, 0], ["Cu", "4c", 0, 0.5308, 0.25], ["Se", "4c", 0, 0.9212, 0.25], ["Se", "8f", 0, 0.3581, 0.5688]], "relaxed_in": "r²SCAN+rVV10", "starting_structure": "a calculated one, made by putting other elements into a structure from the Materials Project or the Crystallography Open Database and relaxing it with the learned potential PET-OMat"}, "ground_state": {"method": "r²SCAN+rVV10", "program": "dft", "energy_above_hull_meV_per_atom": 2, "magnetic_order": "antiferromagnetic"}, "notes_on_the_results": {"notes": ["In the calculated order, spins are parallel out to 4.05 Å, and opposed in all of the Gd–Gd pairs at 5.32 Å and in all at 6.69 Å. The real crystal's pattern can be another.", "It is an altermagnet, of d-wave type. No translation or inversion takes one spin's atoms to the other's, but a twofold rotation does. So the two spins' bands are split, with a sign that changes across two surfaces through Γ. Of the orders that were searched, the best that isn't an altermagnet lies within 0.5 meV per Gd of it, which is too close to rank. That compares the best order of each sort on the structure and k-points of the search's rougher runs, and so leaves out what each gains by relaxing. An order that alternates from cell to cell is no altermagnet. For each of the 5 distinct ways to double the cell, the one that is most like this order was also run, with no atom moved from this order's own relaxed structure. The lowest of those, which alternates across the (110) planes, lies within 0.5 meV per Gd of it, which is too close to rank. The energy that is given for the best other order counts the lowest of the doubled cells too.", "The splittings leave out spin–orbit coupling, and are between each band and the same band of the other spin at its k-point. A mean splitting is over a mesh of 251 k-points that is skewed to keep off the planes where symmetry allows no splitting. The largest splitting found in the top 1 eV of the filled states is 0.065 eV, between −0.21 and −0.14 eV from the valence top, at a point near k = (0.05, 0.23, 0.26). Bands are paired in order of energy, which understates a splitting where they cross. Here k is in the reciprocal axes of the conventional cell."]}, "run_times": {"this_property": ["r²SCAN+rVV10 single point with band energies (12 atoms, 144 k-points, bands at 125 k-points, spin-polarised): 58 s on 16 vCPUs (Intel Xeon).", "r²SCAN+rVV10 single point, 6 runs (spin-polarised): from 17 s (12 atoms, 96 k-points) to 75 s (24 atoms, 48 k-points) on 16 vCPUs (Intel Xeon), summing to 5.2 min.", "Together these used 99 vCPU-minutes."]}}